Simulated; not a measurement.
{"formula": "C15H14BrNO3", "space_group": "P-1", "property": "Bader charges", "method": {"name": "r²SCAN+rVV10, with Bader's analysis of the density", "program": "our DFT code", "known_error": "In our tests on over 100 crystals, our DFT code's and VASP's mean charges of an element differed by 0.01 e in the median, and by about 0.3 e at most, in perchlorates, where our DFT code's match a calculation with all the electrons."}, "notes": ["Sites are numbered by element in the order of the structure's list, and are given only where an element's atoms differ by 0.05 e or more.", "A Bader charge is not an oxidation state: in a salt it's usually smaller, and in an alloy it also counts how the atoms share the space.", "Our own script averages the atoms' charges, and gives any maximum of the density on a bond between two like atoms of a non-metal or metalloid to those atoms.", "The remaining notes are on the crystal's structure and ground state.", "In a crystal of molecules, the gap in r²SCAN+rVV10 was typically 35 to 45% narrower than by G₀W₀ in our tests."], "values": {"mean_charges_e": {"C": 0.26, "H": 0.06, "O": -1.16, "N": -1.29, "Br": -0.07}, "charges_of_unlike_sites_e": {"C1": 0.95, "C2": 0.09, "C3": 0.01, "C4": 0.0, "C5": -0.09, "C6": 0.01, "C7": 0.0, "C8": 0.42, "C9": 0.44, "C10": 0.64, "C11": 0.01, "C12": 0.51, "C13": 0.56, "C14": -0.02, "C15": 0.45, "H1": 0.11, "H2": 0.05, "H3": 0.11, "H4": 0.02, "H5": 0.07, "H6": 0.06, "H7": 0.07, "H8": 0.04, "H9": 0.08, "H10": 0.06, "H11": 0.03, "H12": 0.07, "H13": 0.04, "H14": 0.08}, "mean_basin_volumes_Å3": {"C": 9.0, "H": 6.2, "O": 13.0, "N": 22.9, "Br": 34.1}}, "structure": {"cell": {"a": 7.815, "b": 8.9, "c": 9.26, "alpha": 89.13, "beta": 83.31, "gamma": 85.05}, "sites": [["C", "2i", 0.0077, 0.2323, 0.1716], ["C", "2i", 0.0683, 0.0738, 0.1671], ["C", "2i", 0.1504, 0.0181, 0.2997], ["C", "2i", 0.163, 0.1098, 0.4149], ["C", "2i", 0.2179, 0.8666, 0.3064], ["C", "2i", 0.2419, 0.0569, 0.5375], ["C", "2i", 0.2518, 0.1579, 0.6518], ["C", "2i", 0.2601, 0.5547, 0.4847], ["C", "2i", 0.2874, 0.3515, 0.8737], ["C", "2i", 0.298, 0.8085, 0.4233], ["C", "2i", 0.3116, 0.9034, 0.5433], ["C", "2i", 0.3311, 0.1084, 0.7707], ["C", "2i", 0.3928, 0.857, 0.67], ["C", "2i", 0.4003, 0.9574, 0.7807], ["C", "2i", 0.4602, 0.3341, 0.1995], ["H", "2i", 0.0419, 0.991, 0.8463], ["H", "2i", 0.1115, 0.227, 0.4129], ["H", "2i", 0.1608, 0.0554, 0.0692], ["H", "2i", 0.1531, 0.5415, 0.4203], ["H", "2i", 0.1484, 0.3638, 0.8689], ["H", "2i", 0.1966, 0.2726, 0.6425], ["H", "2i", 0.2101, 0.5886, 0.5953], ["H", "2i", 0.3159, 0.4064, 0.9711], ["H", "2i", 0.3418, 0.4494, 0.4869], ["H", "2i", 0.3543, 0.4021, 0.7774], ["H", "2i", 0.3528, 0.2668, 0.1856], ["H", "2i", 0.4121, 0.4514, 0.2178], ["H", "2i", 0.4458, 0.6759, 0.8977], ["H", "2i", 0.4615, 0.9241, 0.8765], ["O", "2i", 0.3489, 0.196, 0.8858], ["O", "2i", 0.3695, 0.6635, 0.4166], ["O", "2i", 0.461, 0.7129, 0.6746], ["N", "2i", 0.0391, 0.6411, 0.8264], ["Br", "2i", 0.199, 0.7366, 0.1493]], "relaxed_in": "r²SCAN+rVV10", "starting_structure": "a measured one from the Crystallography Open Database"}, "ground_state": {"method": "r²SCAN+rVV10", "program": "our DFT code", "energy_above_hull_meV_per_atom": 293, "magnetic_order": "none"}, "run_times": {"this_property": ["Our DFT code, r²SCAN+rVV10 single point with Bader charges (68 atoms, 72 k-points): 52 s on 16 vCPUs (Intel Xeon)."]}}